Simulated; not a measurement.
{"formula": "Cs2SrP2O7", "space_group": "C2/c", "property": "electronic permittivity and Born charges", "method": {"name": "HSE06 perturbation theory, with the ions held, on the structure from r²SCAN", "program": "dft", "known_error": "In our tests of HSE06 on 19 crystals without moments, the electronic permittivity was typically 2% from the measured one, and at worst 35% too low."}, "notes": ["The indices and the reflectance, at normal incidence, hold well below the gap and above the vibrations, and the polarisability is by Clausius and Mossotti's relation. A single permittivity is a mean over directions, and the single index and the reflectance follow from the mean electronic permittivity. The principal indices are listed lowest first, and the birefringence is their spread.", "Tensors have x along a and y in the plane of a and b, and a Born tensor is that of the atom at its site's listed position, with a row for each direction of the field. An element's sites are numbered in the structure's order.", "The structure's stability wasn't tested in HSE06.", "The remaining notes are on the crystal's structure and ground state.", "The gap in r²SCAN is typically 20 to 30% too narrow, by our tests."], "structure": {"cell": {"a": 10.58, "b": 6.079, "c": 13.522, "beta": 106.37}, "sites": [["Cs", "8f", 0.144, 0.2737, 0.6666], ["Sr", "4c", 0.25, 0.25, 0], ["P", "8f", 0.0351, 0.232, 0.3676], ["O", "4e", 0, 0.3278, 0.25], ["O", "8f", 0.0975, 0.2096, 0.1099], ["O", "8f", 0.1059, 0.0132, 0.3699], ["O", "8f", 0.1208, 0.4145, 0.4281]], "relaxed_in": "r²SCAN", "starting_structure": "a measured one from the Crystallography Open Database"}, "values": {"electronic_permittivity": 2.57, "refractive_index": 1.6, "principal_refractive_indices": [1.583, 1.61, 1.612], "birefringence": 0.03, "reflectance_below_the_gap": 0.054, "electronic_polarisability_Å3_per_formula_unit": 17.1, "electronic_permittivity_tensor": [[2.59, 0, 0], [0, 2.6, 0], [0, 0, 2.5]], "born_charges_e": [{"site": "Cs", "mean": 1.35, "tensor": [[1.4, 0.07, -0.03], [0.07, 1.45, -0.03], [-0.03, -0.03, 1.2]]}, {"site": "Sr", "mean": 2.7, "tensor": [[2.8, -0.05, -0.08], [-0.07, 2.82, 0.16], [-0.01, -0.1, 2.48]]}, {"site": "P", "mean": 3.38, "tensor": [[3.37, 0.01, -0.02], [0, 3.27, 0.2], [0.01, -0.16, 3.5]]}, {"site": "O1", "mean": -1.87, "tensor": [[-1.04, 0, 0.19], [0, -1.24, 0], [0.14, 0, -3.34]]}, {"site": "O2", "mean": -1.73, "tensor": [[-2.43, 0.06, 0.32], [0.08, -1.42, 0.03], [0.4, 0.01, -1.36]]}, {"site": "O3", "mean": -1.7, "tensor": [[-1.68, 0.4, -0.07], [0.41, -2.12, 0.12], [-0.12, 0.22, -1.29]]}, {"site": "O4", "mean": -1.71, "tensor": [[-1.54, -0.42, -0.26], [-0.41, -1.97, -0.47], [-0.32, -0.57, -1.62]]}]}, "ground_state": {"method": "r²SCAN", "program": "dft", "energy_above_hull_meV_per_atom": 0, "magnetic_order": "none"}, "run_times": {"this_property": ["HSE06 single point (24 atoms, 9 k-points): 16 s on 16 vCPUs (AMD EPYC).", "HSE06 DFPT permittivity and Born charges with their ground state (24 atoms, 9 k-points, further k-points of its own for the field's response): 67 s on 16 vCPUs (AMD EPYC).", "Together these used 22 vCPU-minutes."]}}